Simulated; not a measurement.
{"formula": "Ca2ScSbO6", "space_group": "P2_1/m", "property": "orbital make-up of the electronic states", "method": {"name": "r²SCAN, with Löwdin's projections of the states", "program": "our DFT code", "known_error": "In our tests on 61 crystals, our DFT code and VASP agreed within 0.05 eV on a centre and 1 point on a share nine times in ten, but another choice of orbitals often changes a share by 10 to 60% of itself, and typically moves a centre by 0.1 eV, or by 0.3 for an early metal's d and 0.7 for a metal's p."}, "notes": ["Our DFT code projects the states on free atoms' orbitals, made orthogonal by Löwdin's method, and our own script averages over energy, so counts and shares are approximate.", "A shell's centre is the mean energy of the middle 80% of its filled states, over all its element's atoms, and its marks are the means around their 10% and 90% points. Its count includes its share of the bonds, so a formally empty shell has one too.", "What a shell has below the lowest energy that is counted, as in the 2s bands of N, O and F, is left out, so its count can be short.", "Energies are from the valence-band top, and states are counted down to −12 eV, or −17 for Sb 5s. A shell may have gaps between its marks, so its centre is a mean and needn't be a level. Weight in a distant band can pull a mark far out, and the centre too.", "The shares of the highest filled and the lowest empty state are means over any states that are degenerate with them. Those within 0.3 eV can differ, since a flatter band nearby can outweigh that state.", "The rest of the states lies in shells that aren't named, such as most elements' outer s, or in no orbital, as between the atoms. Most metals' empty p shells aren't projected on, so their neighbours' counts and shares take in part of that weight.", "The empty d shell of Ca is projected on for the shares, and not for the counts.", "The d shells of Ca and Sc are wide enough to take in part of the neighbours' states, so their weight in the filled states can be too high.", "These states are calculated without spin–orbit coupling, which would split Sb 5p.", "The remaining notes are on the crystal's structure and ground state.", "The gap in r²SCAN is typically 20 to 30% too narrow, by our tests."], "caution": "The crystal's structure or ground state is in some doubt; see the notes after the results.", "values": {"filled_shells": {"Sc 3d": {"electrons_per_atom": 1.2, "centre_eV": -2.26, "lower_mark_eV": -4.2, "upper_mark_eV": -0.9}, "Sb 5s": {"electrons_per_atom": 0.7, "centre_eV": -7.9, "lower_mark_eV": -8.5, "upper_mark_eV": -6.3}, "Sb 5p": {"electrons_per_atom": 1.1, "centre_eV": -4.55, "lower_mark_eV": -6.0, "upper_mark_eV": -3.3}, "O 2p": {"electrons_per_atom": 5.2, "centre_eV": -1.97, "lower_mark_eV": -4.6, "upper_mark_eV": -0.6}}, "shares_within_0.3_eV_of_the_valence_band_top_percent": {"O 2p": 95, "Sc 3d": 1, "Ca 3d": 1, "the rest": 3}, "shares_within_0.3_eV_of_the_conduction_band_bottom_percent": {"Sb 5s": 32, "O 2p": 27, "Sc 3d": 15, "Ca 3d": 2, "the rest": 24}, "shares_of_the_highest_filled_state_percent": {"O 2p": 97, "Ca 3d": 1, "the rest": 3}, "shares_of_the_lowest_empty_state_percent": {"Sb 5s": 30, "O 2p": 24, "Sc 3d": 10, "Ca 3d": 2, "the rest": 35}}, "structure": {"cell": {"a": 5.497, "b": 7.847, "c": 5.662, "beta": 89.98}, "sites": [["Ca", "2e", 0.0175, 0.25, 0.5605], ["Ca", "2e", 0.4971, 0.25, 0.0439], ["Sc", "2a", 0, 0, 0], ["Sb", "2d", 0.5, 0, 0.5], ["O", "2e", 0.6037, 0.25, 0.4657], ["O", "2e", 0.906, 0.25, 0.9635], ["O", "4f", 0.2123, 0.0514, 0.3081], ["O", "4f", 0.3113, 0.0507, 0.7865]], "relaxed_in": "r²SCAN", "starting_structure": "a calculated one from the Open Quantum Materials Database"}, "ground_state": {"method": "r²SCAN", "program": "our DFT code", "energy_above_hull_meV_per_atom": 31, "magnetic_order": "none"}, "notes_on_the_results": {"notes": ["The remaining notes are on the crystal's structure and ground state.", "The crystal lies 31 meV per atom above another structure of this formula, one from the Materials Project in space group P2_1/c."]}, "run_times": {"this_property": ["Our DFT code, r²SCAN single point with density of states, 2 runs (20 atoms, 100 k-points, 700-point k-mesh for the density of states): 34 to 45 s each on 16 vCPUs.", "Of these, the runs added for the analysis of the shells (methods run: r²SCAN) used 9.1 vCPU-minutes.", "Of these, the runs added for the analysis of the band edges (methods run: r²SCAN) used 12 vCPU-minutes.", "A calculation may also rest on runs that weren't added for it."]}}